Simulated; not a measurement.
{"formula": "PaS3", "space_group": "P2_1/m", "property": "refractive index and optical absorption", "method": {"name": "r²SCAN+rVV10 by independent particles, moved to HSE06's gap, without excitons, local fields, phonons or spin–orbit coupling", "program": "dft", "known_error": "In our tests on 54 crystals with direct gaps over 1.2 eV, it missed the refractive index measured below the gap by 3% on average, while Abbe numbers were about a quarter too high, and absorption near the edge was often only half the measured."}, "notes": ["Local fields would lower the index and the absorption most for light polarised perpendicular to its layers. In our tests on four layered semiconductors, that index less the one within the layers was 0.2 to 0.6 too high, so a large birefringence may be half the real one, and a small one many times too small or of the wrong sign. If p, d or f levels of Pa form a band edge, spin–orbit coupling mixes them, which can brighten a weak or forbidden transition, though not one that parity forbids, and can shrink the spread between polarisations. r²SCAN+rVV10 misplaces the f levels of Pa, so the transitions from or to them are unreliable.", "The onsets share the error of HSE06's gap. In our three tests on gaps that end in an empty f level, HSE06 without spin–orbit coupling lay 0 to 1.1 eV above the measured optical gap.", "Coordinates of k are in the reciprocal axes of the conventional cell.", "The remaining notes are on the crystal's structure and ground state.", "Few compounds of Pa have been made, so a missing competing phase is likelier than usual.", "The gap in r²SCAN+rVV10 is typically 20 to 30% too narrow, by our tests."], "caution": "Some of these results are doubtful; see the notes after them.", "structure": {"cell": {"a": 9.519, "b": 3.891, "c": 10.166, "beta": 104.17}, "sites": [["Pa", "2e", 0.0596, 0.25, 0.3197], ["Pa", "2e", 0.3699, 0.25, 0.8159], ["S", "2e", 0.113, 0.25, 0.6054], ["S", "2e", 0.4291, 0.25, 0.1025], ["S", "2e", 0.5973, 0.25, 0.3771], ["S", "2e", 0.7258, 0.25, 0.5806], ["S", "2e", 0.7975, 0.25, 0.1242], ["S", "2e", 0.9011, 0.25, 0.839]], "relaxed_in": "r²SCAN+rVV10", "starting_structure": "a guess, made by putting other elements into another crystal's structure, and relaxing or resizing it with learned potentials"}, "values": {"refractive_index_at_long_wavelengths": 3.14, "electronic_permittivity": 9.96, "refractive_index_at_589_nm": 4.18, "refractive_index_at_589_nm_by_polarisation": {"at 24° from a": 3.42, "along b": 3.87, "at 38° from c": 5.25}, "birefringence_at_long_wavelengths": 0.723, "birefringence_at_589_nm": 1.829, "abbe_number": null, "onset_of_direct_absorption_at_1_per_μm_eV": 1.93, "onset_above_band_gap_eV": 0.07, "onset_of_direct_absorption_at_10_per_μm_eV": 2.09, "direct_absorption_at_589_nm_per_μm": 12, "efficiency_of_an_ideal_solar_cell_0.5_μm_thick_by_direct_absorption_percent": 23.4}, "ground_state": {"method": "r²SCAN+rVV10", "program": "dft", "energy_above_hull_meV_per_atom": 0, "magnetic_order": "none"}, "notes_on_the_results": {"notes": ["Every transition is moved up by 0.72 eV, which makes the least direct gap 1.90 eV, as in HSE06. The band gap in HSE06 is 1.86 eV, and without phonons nothing is absorbed between the two.", "The transition across r²SCAN+rVV10's least direct gap, at a point near k = (0, 0.29, 0), is weak: its Kane energy 2|p|²/m is 0.05 eV, as a mean over polarisations. The first transition at that point whose mean Kane energy is 1 eV or more lies 2.87 eV higher.", "Some polarisation reaches 1 per μm at 1.90 eV, and at 2.02 eV all of them do, a spread of 0.12 eV. The first polarisation lies along b and the last at 19° from a, 90° apart.", "Up to 9 eV, the mean ε₂, smoothed by 0.1 eV, has peaks of 13 at 3.2 eV, 8.7 at 5.3 eV and 7.5 at 7.6 eV.", "Light of 589 nm lies above the direct gap, so the index there is the real part of a complex one, which we haven't tested and which can change fast with the wavelength. The mean index rises by 0.2057 from 656 to 486 nm, for an Abbe number of 15.4, which doesn't count, since the crystal absorbs at or near those wavelengths.", "The mean indices, the absorption, its onsets and the efficiency are from n and k averaged over the three principal polarisations, whose permittivities are the eigenvalues of the complex tensor. The electronic permittivity is the mean of those eigenvalues in the static limit, and so needn't be the mean index squared. At 589 nm the three polarisations have indices of 3.43, 3.87 and 5.24, and coefficients 4πk/λ of 3.8, 6.0 and 25 per μm. The onsets that are given for single polarisations are for linear ones, which needn't be these. Where the polarisations differ much, a real film or powder can be far from their mean, depending on its grains' size and orientation.", "Sunlight (AM1.5G) offers 18.1 mA/cm² above the band gap of 1.86 eV, of which a film 500 nm thick on a mirror, with no reflection at its front, absorbs 16.3. With only the radiative loss of a perfect absorber with that gap, a film's efficiency would be 23.4%.", "Spin–orbit coupling, which is left out, narrows the least direct gap by 0.08 eV, and may move the onsets by as much."]}, "run_times": {"this_property": ["HSE06 single point with band energies (16 atoms, 48 k-points, bands at 8 k-points): 7.7 min on 16 vCPUs (Intel Xeon).", "r²SCAN+rVV10 single point with independent-particle optics (16 atoms, 48 k-points, 178 bands, k·p interpolation between the k-points): 3.0 min on 4 vCPUs (Intel Xeon).", "r²SCAN+rVV10 single point with independent-particle optics (16 atoms, 48 k-points, 1 k-point for the optics, 72 empty bands): 96 s on 4 vCPUs (Intel Xeon).", "Together these used 2.4 vCPU-hours."]}}